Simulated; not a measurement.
{"material": "amorphous La₀.₈Mg₀.₂O₁.₄ on GaN", "family": "amorphous insulators on GaN and silicon carbide", "design": {"channel": "GaN", "host": "La", "guest": "Mg", "share": 0.2, "nitrogen": 0}, "what": "one cell of amorphous La₀.₈Mg₀.₂O₁.₄", "formula": "La32Mg8O56", "method": "Quenched from the melt with the learned potential PET-MAD, which also gave the vibrations, and relaxed with its cell in r²SCAN (our DFT code). The gap with vibrations is from one snapshot, so its difference from the gap at rest is noisy. A gap is at Γ. It passes over one filled level for every 20 anions, and up to as many empty ones that are spread over fewer than ten atoms. The optical permittivity is from r²SCAN in VASP.", "check_against_measurements": {"summary": "Barriers for holes were compared with 18 photoemission values from three groups, mostly of simple oxides on GaN. A change of insulator within one group's values was 0.63 eV off, against 1.03 eV for predicting no change, but among the metal oxides alone it was hardly better than predicting no change. Barriers for electrons failed the same check (1.6 eV off, no better than no change), and oxynitrides, the interface's own dipole and the other properties are unchecked.", "properties": {"barrier for holes": {"bar": "missed, with an error in a change of 0.63 eV, where 0.5 was allowed and predicting no change gives 1.03", "least_change_taken_as_resolved": "0.65 eV"}}, "failed": {"barrier for electrons": "an error in a change of 1.63 eV, against a bar of 0.50 and 1.60 for predicting no change"}}, "known_limit": "Against 12 measured cases on GaN and SiC, ten of this method's conduction edges were within about 0.8 eV, as often high as low. MgO's was about 3 eV too low, and that of an oxide of Al and Ti 1.5 eV too high. So a change in the barrier for electrons between insulators was no better than predicting none.", "caveats": ["By our own rule, a cell is partly crystallised if its cations' strongest Bragg peak is over half a perfect crystal's. Glassy ones have 0.15 to 0.4 of it, and some lie between.", "The hybrid's gaps of these glasses can miss those of real films by about 2 eV either way. Silica's is 9.9 eV against a measured 8.9 (Afanas'ev and Stesmans, 2000), and MgO's barriers on GaN are 2.3 eV for holes and 0.1 for electrons, against a measured 1.2 and 2.8 (Supardan and colleagues, 2019)."], "quench_ps": 13.8, "partly_crystallised": false, "density_g_cm3": 5.87, "optical_permittivity_zz": 4.176, "gap_ev": {"r2scan": 3.771, "hse06": 4.743, "dielectric_dependent_pbe0": 5.385, "dielectric_dependent_pbe0_with_vibrations": 5.155}, "cations": {"La": {"anions_around": 6.562, "median_bond_angstrom": 2.465}, "Mg": {"anions_around": 4.25, "median_bond_angstrom": 1.98}}, "largest_force_left_ev_angstrom": 0.055, "structure_from_learned_potential": {"lattice_angstrom": [[11.605, 0.0, 0.0], [0.0, 11.605, 0.0], [0.0, 0.0, 11.605]], "sites_fractional": [["O", 0.5056, 0.008, 0.8443], ["La", 0.9474, 0.8817, 0.1112], ["Mg", 0.2808, 0.663, 0.354], ["O", 0.611, 0.5639, 0.5455], ["La", 0.0482, 0.1509, 0.3029], ["La", 0.3371, 0.7357, 0.5939], ["O", 0.0536, 0.0471, 0.1083], ["O", 0.3072, 0.557, 0.689], ["O", 0.8634, 0.6204, 0.4716], ["O", 0.3677, 0.5624, 0.4523], ["La", 0.4731, 0.8914, 0.2943], ["O", 0.4838, 0.6896, 0.201], ["La", 0.25, 0.0698, 0.0897], ["O", 0.5039, 0.8092, 0.4911], ["La", 0.5255, 0.5167, 0.3256], ["La", 0.6116, 0.1867, 0.4851], ["La", 0.1323, 0.7051, 0.9217], ["O", 0.2576, 0.9234, 0.5492], ["La", 0.7437, 0.3099, 0.1984], ["O", 0.2559, 0.3652, 0.8477], ["Mg", 0.3884, 0.6083, 0.8239], ["La", 0.7513, 0.2197, 0.7628], ["O", 0.5388, 0.39, 0.1693], ["O", 0.2582, 0.0256, 0.8888], ["O", 0.3342, 0.6521, 0.9757], ["Mg", 0.1755, 0.4684, 0.7387], ["O", 0.8239, 0.5499, 0.7161], ["O", 0.2175, 0.1568, 0.683], ["Mg", 0.9985, 0.3873, 0.1582], ["O", 0.1203, 0.2755, 0.1098], ["La", 0.9767, 0.1738, 0.9621], ["O", 0.7026, 0.6077, 0.2952], ["O", 0.6849, 0.814, 0.9304], ["O", 0.1348, 0.7698, 0.1135], ["O", 0.9937, 0.853, 0.6038], ["O", 0.9156, 0.9754, 0.3151], ["O", 0.8983, 0.694, 0.1653], ["O", 0.6792, 0.8881, 0.1856], ["La", 0.6585, 0.6473, 0.7791], ["La", 0.3008, 0.1295, 0.4931], ["La", 0.9907, 0.6498, 0.6213], ["La", 0.8722, 0.0114, 0.5411], ["O", 0.8803, 0.3338, 0.0445], ["O", 0.9325, 0.3105, 0.8057], ["O", 0.4742, 0.7506, 0.7568], ["La", 0.393, 0.8639, 0.9079], ["O", 0.9614, 0.0738, 0.7584], ["La", 0.0391, 0.2454, 0.6268], ["La", 0.3673, 0.1768, 0.8133], ["O", 0.4314, 0.9599, 0.0953], ["O", 0.6346, 0.2303, 0.9332], ["O", 0.8439, 0.2226, 0.5626], ["O", 0.9923, 0.8435, 0.9059], ["O", 0.2898, 0.8163, 0.299], ["O", 0.8259, 0.0383, 0.9792], ["La", 0.461, 0.4417, 0.6043], ["La", 0.2437, 0.4095, 0.0402], ["O", 0.1535, 0.6857, 0.4699], ["O", 0.0652, 0.5125, 0.0391], ["O", 0.2421, 0.5659, 0.2226], ["La", 0.6266, 0.0286, 0.0234], ["O", 0.5125, 0.4998, 0.8021], ["O", 0.0091, 0.5064, 0.283], ["O", 0.6954, 0.9767, 0.4482], ["Mg", 0.0727, 0.6201, 0.1724], ["O", 0.4648, 0.1328, 0.6284], ["La", 0.5551, 0.944, 0.651], ["Mg", 0.3161, 0.7006, 0.1414], ["O", 0.675, 0.3574, 0.3837], ["Mg", 0.8725, 0.6015, 0.3042], ["O", 0.3709, 0.2369, 0.0422], ["O", 0.7007, 0.5394, 0.965], ["O", 0.2584, 0.1101, 0.2828], ["La", 0.447, 0.2158, 0.2434], ["O", 0.7205, 0.0428, 0.6913], ["La", 0.1204, 0.8768, 0.4129], ["O", 0.4355, 0.3121, 0.4251], ["La", 0.7798, 0.4367, 0.5364], ["O", 0.0574, 0.5727, 0.7988], ["O", 0.9166, 0.2864, 0.2775], ["O", 0.0643, 0.0633, 0.4971], ["O", 0.2404, 0.7994, 0.7766], ["La", 0.6798, 0.7006, 0.1103], ["La", 0.6933, 0.7423, 0.4682], ["La", 0.5539, 0.3995, 0.9685], ["La", 0.1353, 0.9661, 0.7198], ["O", 0.1508, 0.2722, 0.4439], ["La", 0.832, 0.9073, 0.8148], ["O", 0.4724, 0.0738, 0.3832], ["O", 0.7239, 0.8021, 0.6573], ["O", 0.0773, 0.4479, 0.5967], ["Mg", 0.7451, 0.0018, 0.2885], ["La", 0.1592, 0.4587, 0.4128], ["O", 0.6525, 0.1348, 0.2159], ["La", 0.9024, 0.483, 0.9023], ["O", 0.6351, 0.3285, 0.6396]]}, "structure_after_r2scan": {"lattice_angstrom": [[11.885, 0.381, 0.033], [0.381, 11.646, -0.264], [0.033, -0.264, 11.332]], "sites_fractional": [["O", 0.4977, 0.0123, 0.8559], ["La", 0.9282, 0.8989, 0.1149], ["Mg", 0.258, 0.6412, 0.3397], ["O", 0.6102, 0.5678, 0.5451], ["La", 0.0093, 0.1634, 0.3118], ["La", 0.3408, 0.7407, 0.579], ["O", 0.0409, 0.0688, 0.1208], ["O", 0.3117, 0.5694, 0.6897], ["O", 0.8593, 0.6038, 0.4842], ["O", 0.3664, 0.5661, 0.4483], ["La", 0.4731, 0.8947, 0.286], ["O", 0.5216, 0.6992, 0.184], ["La", 0.2448, 0.1011, 0.1149], ["O", 0.5103, 0.8054, 0.4807], ["La", 0.5217, 0.5424, 0.3145], ["La", 0.5974, 0.1646, 0.5028], ["La", 0.1298, 0.7206, 0.9238], ["O", 0.256, 0.9221, 0.538], ["La", 0.7442, 0.3463, 0.1745], ["O", 0.2812, 0.3774, 0.8486], ["Mg", 0.3945, 0.6322, 0.8201], ["La", 0.7588, 0.2312, 0.7586], ["O", 0.5421, 0.4047, 0.1585], ["O", 0.2374, 0.0475, 0.9068], ["O", 0.331, 0.6793, 0.9746], ["Mg", 0.1914, 0.4777, 0.7414], ["O", 0.8021, 0.4724, 0.7155], ["O", 0.2001, 0.1558, 0.6837], ["Mg", 0.0157, 0.3984, 0.1741], ["O", 0.1564, 0.2979, 0.1814], ["La", 0.9713, 0.147, 0.9482], ["O", 0.7167, 0.5553, 0.2865], ["O", 0.7779, 0.7312, 0.909], ["O", 0.0964, 0.7839, 0.1362], ["O", 0.9702, 0.8424, 0.6325], ["O", 0.8945, 0.9976, 0.3061], ["O", 0.8831, 0.6913, 0.198], ["O", 0.6848, 0.8981, 0.1605], ["La", 0.6709, 0.6276, 0.7586], ["La", 0.29, 0.1198, 0.4879], ["La", 0.0169, 0.6413, 0.594], ["La", 0.8665, 0.0054, 0.5367], ["O", 0.9125, 0.3204, 0.0608], ["O", 0.9568, 0.3033, 0.817], ["O", 0.4781, 0.7665, 0.7626], ["La", 0.3745, 0.8832, 0.9165], ["O", 0.9446, 0.0769, 0.7434], ["La", 0.0321, 0.252, 0.6267], ["La", 0.3493, 0.1792, 0.8135], ["O", 0.4185, 0.974, 0.103], ["O", 0.6544, 0.2364, 0.94], ["O", 0.8369, 0.2185, 0.5439], ["O", 0.0114, 0.8804, 0.9072], ["O", 0.3094, 0.7847, 0.2851], ["O", 0.8165, 0.0268, 0.9743], ["La", 0.4599, 0.4442, 0.5958], ["La", 0.2509, 0.4189, 0.0544], ["O", 0.1571, 0.7024, 0.4673], ["O", 0.0649, 0.517, 0.0465], ["O", 0.3151, 0.5423, 0.2049], ["La", 0.6216, 0.054, 0.0225], ["O", 0.5189, 0.5184, 0.8024], ["O", 0.0571, 0.5307, 0.2952], ["O", 0.6856, 0.9705, 0.4392], ["Mg", 0.0404, 0.6391, 0.1725], ["O", 0.4479, 0.1174, 0.6284], ["La", 0.5544, 0.9344, 0.6632], ["Mg", 0.3613, 0.6877, 0.1406], ["O", 0.6066, 0.3445, 0.3923], ["Mg", 0.8857, 0.5577, 0.3177], ["O", 0.3784, 0.2452, 0.0505], ["O", 0.7148, 0.4942, 0.9977], ["O", 0.214, 0.0449, 0.3028], ["La", 0.4694, 0.2493, 0.2538], ["O", 0.7094, 0.0509, 0.687], ["La", 0.1373, 0.8845, 0.3703], ["O", 0.3691, 0.3109, 0.4389], ["La", 0.7615, 0.4192, 0.5084], ["O", 0.0567, 0.5847, 0.7967], ["O", 0.8945, 0.3715, 0.3068], ["O", 0.0473, 0.0494, 0.4956], ["O", 0.236, 0.8077, 0.7767], ["La", 0.7094, 0.6865, 0.1053], ["La", 0.6991, 0.7365, 0.4605], ["La", 0.5465, 0.4007, 0.9557], ["La", 0.1245, 0.9638, 0.7088], ["O", 0.1277, 0.2513, 0.4404], ["La", 0.8425, 0.8891, 0.8038], ["O", 0.4631, 0.0855, 0.3641], ["O", 0.7166, 0.7946, 0.6531], ["O", 0.1097, 0.441, 0.5947], ["Mg", 0.7287, 0.0118, 0.2805], ["La", 0.1945, 0.4185, 0.407], ["O", 0.6589, 0.156, 0.2087], ["La", 0.9108, 0.4769, 0.904], ["O", 0.6155, 0.3139, 0.6471]]}, "run_times": ["r²SCAN and HSE06 on the channel's crystal in our DFT code (4 atoms): 11 s on 16 vCPUs (Intel Xeon).", "melt, quench and vibrations of the glass with PET-MAD, 6 runs (96 atoms): 672 to 782 s each on 4 vCPUs (Intel Xeon).", "r²SCAN relaxation of the glass in our DFT code, 6 runs (96 atoms): 94 to 1,003 s each on 16 vCPUs (AMD EPYC).", "levels of the glass in our DFT code, once with HSE06 and twice with dielectric-dependent PBE0, 6 runs (96 atoms): 298 to 543 s each on 16 vCPUs (AMD EPYC, Intel Xeon).", "melt and quench of the insulator on the channel with PET-MAD, 10 runs (273 atoms): 1,064 to 3,438 s each on 16 vCPUs (AMD EPYC).", "r²SCAN relaxation of the stack in our DFT code, 10 runs (363 atoms): 436 to 802 s each on 16 vCPUs (AMD EPYC, Intel Xeon)."]}